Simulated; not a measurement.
{"formula": "MnCr2Se4", "space_group": "Fd-3m", "property": "refractive index and optical absorption", "method": {"name": "r²SCAN by independent particles, moved to HSE06's gap, without excitons, local fields, phonons or spin–orbit coupling", "program": "dft", "known_error": "We have no test on magnets, and in our tests on 54 other crystals with direct gaps over 1.2 eV, it missed the refractive index measured below the gap by 3% on average."}, "notes": ["In a magnet one shift for all transitions is crude, and those within an ion's own shell, which colour many such crystals, are missing.", "HSE06 can open a false gap in a magnetic chalcogenide, pnictide or intermetallic compound of V, Cr, Fe, Co or Ni that is really a metal, or make a real gap far too wide: in one of our tests three times the measured one.", "The onsets share the error of HSE06's gap. In our tests on 44 magnetic insulators of 3d metals, HSE06 missed the measured gap, mostly an edge of absorption, by 0.7 eV on average, and was usually too wide.", "Coordinates of k are in the reciprocal axes of the conventional cell.", "The remaining notes are on the crystal's structure and ground state.", "r²SCAN can choose the wrong magnetic order, or give one to a crystal that really has none."], "caution": "Some of these results are doubtful; see the notes after them.", "values": {"refractive_index_at_long_wavelengths": 2.99, "electronic_permittivity": 8.95, "refractive_index_at_589_nm": 3.85, "abbe_number": null, "onset_of_direct_absorption_at_1_per_μm_eV": 1.94, "onset_above_band_gap_eV": 0.88, "onset_of_direct_absorption_at_10_per_μm_eV": 2.11, "direct_absorption_at_589_nm_per_μm": 9.9, "efficiency_of_an_ideal_solar_cell_0.5_μm_thick_by_direct_absorption_percent": 11.9}, "structure": {"origin_choice": 2, "cell": {"a": 10.66}, "sites": [["Mn", "8a", 0.125, 0.125, 0.125], ["Cr", "16d", 0.5, 0.5, 0.5], ["Se", "32e", 0.2608, 0.2608, 0.2608]], "relaxed_in": "r²SCAN", "starting_structure": "a calculated one from the Alexandria database"}, "ground_state": {"method": "r²SCAN", "program": "dft", "energy_above_hull_meV_per_atom": 0, "magnetic_order": "ferromagnetic"}, "notes_on_the_results": {"notes": ["Every transition is moved up by 0.68 eV, which makes the least direct gap 1.74 eV, as in HSE06. The band gap in HSE06 is 1.07 eV, and without phonons nothing is absorbed between the two.", "The transition across r²SCAN's least direct gap, at a point near k = (0.71, 0, 0), is weak: its Kane energy 2|p|²/m is 0.05 eV, as a mean over polarisations. That is summed over the 2 transitions within about 0.03 eV of the lowest. The first transition at that point whose mean Kane energy is 1 eV or more lies 0.30 eV higher.", "Up to 9 eV, the mean ε₂, smoothed by 0.1 eV, has peaks of 8.8 at 2.6 eV, 10 at 3.9 eV, 8.5 at 5.1 eV and 7.0 at 6.0 eV.", "Light of 589 nm lies above the direct gap, so the index there is the real part of a complex one, which we haven't tested and which can change fast with the wavelength. The index rises by 0.1075 from 656 to 486 nm, for an Abbe number of 26.5, which doesn't count, since the crystal absorbs at or near those wavelengths.", "Sunlight (AM1.5G) offers 44.9 mA/cm² above the band gap of 1.07 eV, of which a film 500 nm thick on a mirror, with no reflection at its front, absorbs 17.3 by direct transitions. With only the radiative loss of a perfect absorber with that gap, a film's efficiency would be 11.9%. With so indirect a gap a real film also absorbs with a phonon's help, as silicon does, and could be far more efficient.", "The remaining notes are on the crystal's structure and ground state.", "The gap depends on the magnetic order: on the k-points of the final runs in r²SCAN, an order with opposed spins at +12.5 meV per Mn or Cr atom has a gap about 0.5 eV wider than the given order's.", "Without a U, the gap in r²SCAN of a compound with moments on an open d shell can be several times too narrow."]}, "run_times": {"this_property": ["HSE06 single point with band energies, 2 runs (14 atoms, 3×3×3 k-mesh, bands at 5 k-points, spin-polarised): 36 to 45 s each on 16 vCPUs (AMD EPYC).", "PBEsol+U single point, 6 runs (14 atoms, 2×2×2 k-mesh, spin-polarised): 7 to 15 s each on 4 vCPUs (AMD EPYC), summing to 66 s.", "PBEsol+U search for the lowest filling of the orbitals (14 atoms, 2×2×2 k-mesh, spin-polarised, light settings): 69 s on 4 vCPUs (AMD EPYC).", "r²SCAN single point with independent-particle optics (14 atoms, 5×5×5 k-mesh, 206 bands, k·p interpolation between the k-points, spin-polarised): 89 s on 4 vCPUs (AMD EPYC).", "r²SCAN single point with independent-particle optics (14 atoms, 5×5×5 k-mesh, 1 k-point for the optics, 51 empty bands, spin-polarised): 49 s on 4 vCPUs (AMD EPYC).", "Together these used 40 vCPU-minutes."]}}